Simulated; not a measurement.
{"formula": "CaPd2Al4", "space_group": "P4_2/mnm", "property": "Bader charges", "method": {"name": "r²SCAN, with Bader's analysis of the density", "program": "our DFT code", "known_error": "In our tests on over 100 crystals, our DFT code's and VASP's mean charges of an element differed by 0.01 e in the median, and by about 0.3 e at most, in perchlorates, where our DFT code's match a calculation with all the electrons."}, "notes": ["A Bader charge is not an oxidation state: in a salt it's usually smaller, and in an alloy it also counts how the atoms share the space.", "Our own script averages the atoms' charges, and gives any maximum of the density on a bond between two like atoms of a non-metal or metalloid to those atoms.", "Electrons between the atoms, as in an electride, count as an atom's unless the density has a maximum there."], "values": {"mean_charges_e": {"Ca": 1.4, "Pd": -2.9, "Al": 1.1}, "mean_basin_volumes_Å3": {"Ca": 13.5, "Pd": 31.9, "Al": 11.5}}, "structure": {"cell": {"a": 7.703, "c": 4.157}, "sites": [["Ca", "2a", 0, 0, 0], ["Pd", "4f", 0.2767, 0.2767, 0], ["Al", "8i", 0.1602, 0.5859, 0]], "relaxed_in": "r²SCAN", "starting_structure": "a calculated one from the Alexandria database"}, "ground_state": {"method": "r²SCAN", "program": "our DFT code", "energy_above_hull_meV_per_atom": 68, "magnetic_order": "none"}, "run_times": {"this_property": ["Our DFT code, r²SCAN single point with Bader charges (14 atoms, 350 k-points): 53 s on 4 vCPUs (Intel Xeon)."]}}